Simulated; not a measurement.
{"formula": "C14H17F2NO4", "space_group": "P-1", "property": "refractive index and optical absorption", "method": {"name": "r²SCAN+rVV10 by independent particles, moved to HSE06's gap, without excitons, local fields, phonons or spin–orbit coupling", "program": "dft", "known_error": "In our tests on three crystals of molecules or rare-gas atoms the refractive index was 6 to 9% too high, partly because their relaxed cells are denser than the measured ones."}, "notes": ["Local fields, which are strong in a molecule or a molecular ion, would lower the index most along its bonds, and can halve the birefringence, though they hardly changed a carbonate's.", "The onsets rest on HSE06's gap, which is too narrow in such crystals, and leave out excitons, which lower a real edge and so take back much of that error, or reverse it. In our two tests, that gap lay 0.3 and 0.4 eV above the measured edge of absorption.", "Coordinates of k are in the reciprocal axes of the conventional cell.", "The remaining notes are on the crystal's structure and ground state.", "In a crystal of molecules, the gap in r²SCAN+rVV10 was typically 35 to 45% narrower than by G₀W₀ in our tests."], "structure": {"cell": {"a": 7.858, "b": 8.498, "c": 10.286, "alpha": 90.5, "beta": 107.16, "gamma": 103.98}, "sites": [["C", "2i", 0.0055, 0.4065, 0.2582], ["C", "2i", 0.0256, 0.1972, 0.1189], ["C", "2i", 0.0399, 0.3816, 0.61], ["C", "2i", 0.1502, 0.2974, 0.5838], ["C", "2i", 0.2981, 0.0545, 0.7499], ["C", "2i", 0.3041, 0.5502, 0.7847], ["C", "2i", 0.3272, 0.8468, 0.2701], ["C", "2i", 0.3528, 0.3328, 0.6517], ["C", "2i", 0.3587, 0.3042, 0.8986], ["C", "2i", 0.3569, 0.9632, 0.6497], ["C", "2i", 0.3868, 0.7549, 0.1702], ["C", "2i", 0.4038, 0.2356, 0.7788], ["C", "2i", 0.4201, 0.5122, 0.7001], ["C", "2i", 0.437, 0.0246, 0.2981], ["H", "2i", 0.0709, 0.9037, 0.9513], ["H", "2i", 0.1062, 0.6444, 0.4416], ["H", "2i", 0.113, 0.1526, 0.2061], ["H", "2i", 0.1116, 0.277, 0.068], ["H", "2i", 0.1497, 0.043, 0.7134], ["H", "2i", 0.1793, 0.837, 0.2275], ["H", "2i", 0.278, 0.8362, 0.6352], ["H", "2i", 0.3273, 0.0003, 0.8474], ["H", "2i", 0.3052, 0.6285, 0.1492], ["H", "2i", 0.3213, 0.0104, 0.5492], ["H", "2i", 0.3535, 0.675, 0.8294], ["H", "2i", 0.344, 0.7882, 0.3659], ["H", "2i", 0.3613, 0.8103, 0.0729], ["H", "2i", 0.3957, 0.0889, 0.3715], ["H", "2i", 0.4199, 0.3076, 0.5776], ["H", "2i", 0.4069, 0.085, 0.2034], ["H", "2i", 0.4349, 0.4533, 0.2399], ["O", "2i", 0.0877, 0.7176, 0.837], ["O", "2i", 0.1715, 0.4477, 0.3077], ["O", "2i", 0.3213, 0.4516, 0.8998], ["O", "2i", 0.3607, 0.2324, 1], ["N", "2i", 0.1134, 0.5179, 0.7059], ["F", "2i", 0.0777, 0.1713, 0.4862], ["F", "2i", 0.3991, 0.6069, 0.5896]], "relaxed_in": "r²SCAN+rVV10", "starting_structure": "a measured one from the Crystallography Open Database"}, "values": {"refractive_index_at_long_wavelengths": 1.63, "electronic_permittivity": 2.66, "refractive_index_at_589_nm": 1.65, "refractive_index_at_589_nm_by_polarisation": {"at 52° from b": 1.59, "at 41° from c": 1.62, "at 38° from b": 1.73}, "birefringence_at_long_wavelengths": 0.125, "birefringence_at_589_nm": 0.141, "abbe_number": 48, "onset_of_direct_absorption_at_1_per_μm_eV": 5.27, "onset_above_band_gap_eV": 0.02, "onset_of_direct_absorption_at_10_per_μm_eV": 5.75, "direct_absorption_at_589_nm_per_μm": 0, "efficiency_of_an_ideal_solar_cell_0.5_μm_thick_by_direct_absorption_percent": 0.0}, "ground_state": {"method": "r²SCAN+rVV10", "program": "dft", "energy_above_hull_meV_per_atom": 232, "magnetic_order": "none"}, "notes_on_the_results": {"notes": ["Every transition is moved up by 1.09 eV, which makes the least direct gap 5.27 eV, as in HSE06. That is also its band gap, to within 0.02 eV.", "The transition across r²SCAN+rVV10's least direct gap, at the zone-boundary point k = (0, 0, 0.5), is weak: its Kane energy 2|p|²/m is 0.06 eV, as a mean over polarisations. The first transition at that point whose mean Kane energy is 1 eV or more lies 0.58 eV higher.", "Some polarisation reaches 1 per μm at 5.27 eV, and each has done so by 6.59 eV. But they don't all reach it at once until 7.04 eV.", "Up to 12 eV, the mean ε₂, smoothed by 0.1 eV, has peaks of 3.9 at 5.9 eV, 1.2 at 7.8 eV, 1.4 at 8.8 eV and 1.6 at 9.4 eV.", "The remaining notes are on the crystal's structure and ground state.", "Its volume ends 9% smaller than in the measured structure from which it began. The calculation leaves out thermal and zero-point expansion."]}, "run_times": {"this_property": ["HSE06 single point with band energies (76 atoms, 12 k-points, bands at 6 k-points): 21 s on 32 vCPUs (AMD EPYC).", "r²SCAN+rVV10 single point with independent-particle optics (76 atoms, 36 k-points, 282 bands, k·p interpolation between the k-points): 86 s on 16 vCPUs (Intel Xeon).", "r²SCAN+rVV10 single point with independent-particle optics (76 atoms, 36 k-points, 1 k-point for the optics, 109 empty bands): 87 s on 16 vCPUs (Intel Xeon).", "Together these used 57 vCPU-minutes."]}}